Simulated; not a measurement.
{"formula": "Fe2PdPt9", "space_group": "P4/mmm", "property": "relaxed structure and formation energy", "method": {"name": "r²SCAN", "program": "our DFT code", "known_error": "On magnetic metals in our tests, it missed measured formation enthalpies by 0.08 eV per atom and volumes by 2% on average. Its competing phases and elements may have used any of our builds. Put on one zero, their energies agreed within 0.13 meV per atom in nine of ten, but about one magnetic run in fifty ended in another state."}, "notes": ["A learned potential took the relaxation's first steps, and DFT finished it. No distortion of lower symmetry was looked for, except any that an order of spins or orbitals brings, so the crystal may be unstable against one.", "The values with spin–orbit coupling rest on a further run, with no atom moved and the spins started along c. All the others leave it out. In our tests on six compounds, our DFT code and VASP differed by 0.01 eV per atom on average in the coupling's effect on the formation energy.", "The hull is built from a list of measured and predicted phases of these elements, in the same method. Most of those were relaxed by a learned potential and then loosely by DFT, which in a few left the potential's cell as it was.", "In our tests the cohesive energies of 22 transition metals missed by 0.4 eV per atom on average, and a compound carries its elements' errors in proportion.", "The states at the Fermi level are averaged over about 0.1 eV.", "A label such as Pt1 counts that element's sites, in the structure's order.", "The formation energy is relative to ferromagnetic bcc Fe, fcc Pd (ferromagnetic in r²SCAN, unlike the real metal; the moments lower that metal by about 10 meV per Pd atom) and fcc Pt.", "Our list of phases has no other structure of this formula, so none was compared.", "r²SCAN puts the magnetic metals Cr, Fe and Co too low in energy beside many of their compounds, so one that has been made can seem unstable, most of all where that element is among its competing phases. In our tests, the formation energies of CoSb, Co₂P, Zr₂Co, HfCo₂, FeGe, FeSi and Cr₃Si lay about 0.1 to 0.2 eV per atom above measured ones, but those of Pt's alloys with Cr or Fe (CrPt₃, FePt, FePt₃ and Fe₃Pt) lay about as far below.", "r²SCAN can give a metal moments that are too large, or that the real one lacks, and can choose the wrong order."], "values": {"formation_energy_eV_per_atom": -0.228, "energy_above_hull_meV_per_atom": 0, "cohesive_energy_eV_per_atom": 5.61, "band_gap_eV": 0.0, "states_at_fermi_level_per_eV_per_atom": 0.73, "unenhanced_sommerfeld_coefficient_mJ_per_K2_per_mol_of_atoms": 1.73, "density_g_per_cm3": 18.42, "volume_Å3_per_atom": 14.83, "magnetic_order": "ferromagnetic", "kind_of_order_is_decided_in_this_method": true, "net_moment_μB_per_formula_unit": 10.07, "formation_energy_with_spin_orbit_eV_per_atom": -0.212, "band_gap_with_spin_orbit_eV": 0.0, "states_at_fermi_level_with_spin_orbit_per_eV_per_atom": 0.75, "dimensions_of_bonding": 3, "is_polar": false, "nearest_neighbours_Å": {"Fe–Pt": 2.68, "Pt–Pt": 2.73, "Pd–Pt": 2.76}, "neighbours": {"Fe": "12 Pt (4 at 2.68, 4 at 2.76 and 4 at 2.78 Å) [cuboctahedron]", "Pd": "12 Pt (4 at 2.76 and 8 at 2.81 Å) [cuboctahedron]", "Pt1": "4 Pd at 2.76 Å and 8 Pt at 2.81 Å [cuboctahedron]", "Pt2": "8 Pt (4 at 2.73 and 4 at 2.76 Å) and 4 Fe at 2.78 Å [cuboctahedron]", "Pt3": "8 Pt at 2.73 Å and 4 Fe at 2.76 Å [cuboctahedron]", "Pt4": "2 Fe at 2.68 Å, 8 Pt (2 at 2.73, 4 at 2.76 and 2 at 2.81 Å) and 2 Pd at 2.81 Å [cuboctahedron]"}, "shortest_distances_of_other_pairs_Å": {"Fe–Pd": 3.85, "Fe–Fe": 3.91, "Pd–Pd": 3.91}, "lowest_mixture_of_other_formulas": [{"formula": "FePt5", "space_group": "Cmmm", "share_of_atoms": 0.5, "formation_energy_eV_per_atom": -0.225, "structure_is_from": "OQMD"}, {"formula": "FePd2Pt5", "space_group": "I4/mmm", "share_of_atoms": 0.333, "formation_energy_eV_per_atom": -0.191, "structure_is_from": "Alexandria"}, {"formula": "FePt3", "space_group": "Pm-3m", "share_of_atoms": 0.167, "formation_energy_eV_per_atom": -0.297, "structure_is_from": "the Materials Project"}], "energy_above_that_mixture_meV_per_atom": -2}, "structure": {"cell": {"a": 3.908, "c": 11.651}, "sites": [["Fe", "2g", 0, 0, 0.3304], ["Pd", "1a", 0, 0, 0], ["Pt", "1c", 0.5, 0.5, 0], ["Pt", "2e", 0, 0.5, 0.5], ["Pt", "2h", 0.5, 0.5, 0.3364], ["Pt", "4i", 0, 0.5, 0.1731]], "relaxed_in": "r²SCAN", "before_relaxation": {"source": "a calculated one from the Alexandria database", "space_group": "P4/mmm", "cell": {"a": 3.93, "c": 11.798}, "sites": [["Fe", "2g", 0, 0, 0.3312], ["Pd", "1a", 0, 0, 0], ["Pt", "1c", 0.5, 0.5, 0], ["Pt", "2e", 0, 0.5, 0.5], ["Pt", "2h", 0.5, 0.5, 0.3369], ["Pt", "4i", 0, 0.5, 0.1735]]}}, "run_times": {"relaxation_and_ground_state": ["The learned potential PET-OMat, first guess at the structure, which DFT may not use (12 atoms): 9 s on 4 vCPUs (AMD EPYC).", "Our DFT code, r²SCAN single point, 5 runs (12 atoms): from 13 s (50 k-points, spin-polarised) to 75 s (256 k-points, spin-polarised, light settings) on 4 vCPUs, summing to 2.8 min.", "Our DFT code, r²SCAN single point, 14 runs (spin-polarised): from 15 s (24 atoms, 128 k-points, light settings) to 50 s (24 atoms, 324 k-points) on 16 vCPUs, summing to 6.3 min.", "Our DFT code, r²SCAN relaxation, 2 runs (spin-polarised, 5 steps): 13 s (12 atoms, 200 k-points) and 34 s (24 atoms, 100 k-points) on 16 vCPUs (AMD EPYC).", "Our DFT code, r²SCAN single point with band energies (12 atoms, 648 k-points, bands at 126 k-points, spin-polarised): 31 s on 16 vCPUs (AMD EPYC).", "Our DFT code, r²SCAN single point with density of states (12 atoms, 128 k-points, 1,024-point k-mesh for the density of states, spin-polarised): 21 s on 16 vCPUs (AMD EPYC).", "Our DFT code, r²SCAN+SOC single point with density of states (12 atoms, 128 k-points, 1,024-point k-mesh for the density of states): 49 s on 16 vCPUs (AMD EPYC).", "Together these used 2.5 vCPU-hours."]}}